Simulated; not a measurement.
{"formula": "BaMoO4", "space_group": "I4_1/a", "property": "the band gap in LAK, TASK, mTASK or HLE17, semilocal stand-ins for a hybrid", "method": {"name": "a meta-GGA made for gaps, starting from the crystal as relaxed in r²SCAN", "program": "VASP 6.6.1", "settings": {"functional": "HLE17"}, "run_in": "HLE17", "in_general": "Each meta-GGA is self-consistent on the ground state's structure and magnetic order, without spin–orbit coupling. In our tests against measured gaps, mean errors for s–p semiconductors and wide-gap insulators were: TASK +0.1 and −0.5 eV, mTASK +0.4 and +0.5, LAK −0.2 and −2.4, HLE17 −0.3 and −1.7, and r²SCAN −0.6 and −2.5. All were low for oxides with empty d shells, and TASK averaged −0.7 in oxides and fluorides. VASP gives the levels, and our own scripts find the band edges. Any check in GPAW calls Libxc through a wrapper of our own for LAK and HLE17, and makes some of its PAW files afresh.", "caveats": ["HLE17's authors scaled its exchange and correlation empirically, partly to match semiconductors' measured band gaps, and this crystal may have been among those used."]}, "structure": {"origin_choice": 2, "cell": {"a": 5.615, "c": 12.761}, "sites": [["Ba", "4a", 0, 0.25, 0.125], ["Mo", "4b", 0, 0.25, 0.625], ["O", "16f", 0.1209, 0.0177, 0.7025]], "relaxed_in": "r²SCAN", "starting_structure": "a measured one from the Crystallography Open Database"}, "values": {"band_gap_in_HLE17_in_eV": 4.13, "excess_of_the_least_direct_gap_over_the_band_gap_in_HLE17_in_eV": 0}, "notes_on_the_results": {"notes": ["Band gap in HLE17, by VASP, on the structure that r²SCAN gave: 4.13 eV, direct, at Γ.", "Band gap in r²SCAN itself, by our DFT code in the ground state: 4.51 eV, direct, at Γ."]}, "run_times": {"this_calculation": ["VASP, HLE17 ground state and band-edge search (12 atoms, 4×4×4 k-mesh): 3.4 min on 16 vCPUs (AMD EPYC)."]}}